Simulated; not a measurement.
{"formula": "TlNpVCl6", "space_group": "P-31c", "property": "relaxed structure and formation energy", "method": {"name": "r²SCAN+U (U = 1 eV on Np and 1 eV on V)", "program": "dft", "known_error": "On 18 oxides and halides of Np and Pu in our tests, each left out of the fit of its elements' energies, it missed measured formation enthalpies by 0.04 eV per atom on average, but, partly against estimated enthalpies, it put some halides 0.05 to 0.27 too low."}, "notes": ["A learned potential took the relaxation's first steps, and DFT finished it. No distortion of lower symmetry was looked for, except any that an order of spins or orbitals brings, so the crystal may be unstable against one.", "The values with spin–orbit coupling rest on a further run, with no atom moved and the spins started along c. All the others leave it out.", "The hull is built from a list of measured and predicted phases of these elements, in the same method. Most of those were relaxed by a learned potential and then loosely by DFT, which in a few left the potential's cell as it was.", "The energies of the metals with a U, and of O₂, F₂ and Cl₂, each have a shift that is fitted to measured formation enthalpies.", "In our tests on halides, partly against estimated enthalpies, the method favoured trivalent Np too much, by up to 0.25 eV per atom, which bears on the energy above the hull.", "The formation energy is relative to hcp Tl, Np's fitted energy, V's fitted energy and Cl₂'s fitted energy.", "Our list of phases has no other structure of this formula, so none was compared.", "The moments on neptunium are the spins alone, without the orbital moment, which opposes the spin and is usually as large or larger. The real moments on neptunium, and their order, may be quite different, or they may vanish.", "Neptunium has no stable isotope, so this crystal is radioactive.", "The formation energy isn't corrected for spin–orbit coupling.", "In our tests on five chlorides and bromides, the gap in r²SCAN with a U was up to 1.5 eV too narrow.", "r²SCAN+U can choose the wrong magnetic order, or give one to a crystal that really has none."], "caution": "Some of these results are doubtful; see the notes after them.", "values": {"formation_energy_eV_per_atom": -1.849, "energy_above_hull_meV_per_atom": 58, "band_gap_eV": 2.67, "gap_is_direct": true, "least_direct_gap_eV": 2.67, "density_g_per_cm3": 4.13, "volume_Å3_per_atom": 31.49, "magnetic_order": "antiferromagnetic", "kind_of_order_is_decided_in_this_method": false, "net_moment_μB_per_formula_unit": 0.0, "band_gap_with_spin_orbit_eV": 2.74, "dimensions_of_bonding": 3, "is_polar": false, "nearest_neighbours_Å": {"V–Cl": 2.51, "Np–Cl": 2.76, "Tl–Cl": 3.21}, "neighbours": {"Tl": "6 Cl at 3.21 Å [TlCl₆ octahedron, angles 85 to 95°]", "Np": "6 Cl at 2.76 Å [NpCl₆ octahedron, angles 78 to 95°]", "V": "6 Cl at 2.51 Å [VCl₆ octahedron, angles 87 to 94°]", "Cl": "1 V at 2.51 Å, 1 Np at 2.76 Å and 1 Tl at 3.21 Å"}, "shortest_distances_of_other_pairs_Å": {"Np–V": 3.97}, "lowest_mixture_of_other_formulas": [{"formula": "Tl2NpCl5", "space_group": "Pnma", "share_of_atoms": 0.444, "formation_energy_eV_per_atom": -1.848, "structure_is_from": "Alexandria"}, {"formula": "VCl2", "space_group": "P-3m1", "share_of_atoms": 0.333, "formation_energy_eV_per_atom": -1.615, "structure_is_from": "the Materials Project"}, {"formula": "NpCl3", "space_group": "P6_3/m", "share_of_atoms": 0.222, "formation_energy_eV_per_atom": -2.461, "structure_is_from": "the Materials Project"}], "energy_above_that_mixture_meV_per_atom": 58}, "structure": {"cell": {"a": 6.872, "c": 13.86}, "sites": [["Tl", "2b", 0, 0, 0], ["Np", "2c", "1/3", "2/3", 0.25], ["V", "2d", "2/3", "1/3", 0.25], ["Cl", "12i", 0.0279, 0.3783, 0.6443]], "relaxed_in": "r²SCAN+U (U = 1 eV on Np and 1 eV on V)", "before_relaxation": {"source": "a calculated one from the Alexandria database", "space_group": "P-31c", "cell": {"a": 6.716, "c": 14.531}, "sites": [["Tl", "2b", 0, 0, 0], ["Np", "2c", "1/3", "2/3", 0.25], ["V", "2d", "2/3", "1/3", 0.25], ["Cl", "12i", 0.0289, 0.3777, 0.647]]}}, "notes_on_the_results": {"notes": ["Through its 6 Cl, Tl shares corners with 6 Np and 6 V. Through its 6 Cl, Np shares edges with 3 V, and corners with 6 Tl. Through its 6 Cl, V shares edges with 3 Np, and corners with 6 Tl.", "The magnetic order is undecided, since the lowest states are too close to rank with confidence.", "The gap depends on the order: in r²SCAN+U and on the same k-points, another state, with a net moment of 1.0 μB per formula unit, has a gap that is 0.05 eV narrower.", "Occupations of the f and d shells' natural orbitals, out of 1 for each spin, with U = 1 eV on Np and 1 eV on V: Np, majority 1.00 × 2, 0.99 × 2, 0.05, 0.02 × 2 and minority 0.04, 0.03 × 2, 0.01 × 3, 0.00; V, majority 0.99 × 3, 0.15 × 2 and minority 0.12 × 2, 0.03 × 3. These 5f orbitals are found without spin–orbit coupling, which would mix them, so the real states are combinations of them.", "The electrons with a U may settle in several states, and this is the lowest that a search found in this cell.", "The band gap is direct, at L. The conduction bands are as low at M, to within 0.01 eV."]}, "run_times": {"relaxation_and_ground_state": ["The learned potential PET-OMat, first guess at the structure, which DFT may not use (18 atoms): 7 s on 4 vCPUs (AMD EPYC).", "r²SCAN+U single point, 9 runs (18 atoms, spin-polarised): from 54 s (12 k-points, light settings) to 2.8 min (32 k-points) on 4 vCPUs (Intel Xeon), summing to 14 min.", "r²SCAN+U single point, 8 runs (36 atoms, 16 k-points, spin-polarised, light settings): 22 s to 2.5 min each on 16 vCPUs, summing to 9.4 min.", "r²SCAN+U search for the lowest filling of the orbitals, 2 runs (18 atoms, spin-polarised, light settings): 59 s (12 k-points) and 90 s (9 k-points) on 4 vCPUs (Intel Xeon).", "r²SCAN+U relaxation, 4 runs (18 atoms, spin-polarised): from 41 s (75 k-points, 2 steps) to 4.8 min (75 k-points, 7 steps) on 16 vCPUs (Intel Xeon), summing to 11 min.", "r²SCAN+U single point with band energies, 2 runs (18 atoms, 75 k-points, spin-polarised): 98 s (bands at 30 k-points) and 2.1 min (bands at 44 k-points) on 16 vCPUs (Intel Xeon).", "r²SCAN+U single point with band energies (18 atoms, 12 k-points, bands at 8 k-points, spin-polarised): 2.2 min on 4 vCPUs (Intel Xeon).", "r²SCAN+U+SOC single point with band energies (18 atoms, 12 k-points, bands at 8 k-points): 3.6 min on 16 vCPUs (Intel Xeon).", "Together these used 8.5 vCPU-hours."]}}